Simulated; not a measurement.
{"formula": "PaPdGeH", "space_group": "P3m1", "property": "refractive index and optical absorption", "method": {"name": "r²SCAN with spin–orbit coupling, by independent particles, with the shift that would give HSE06's gap without the coupling, and without excitons, local fields or phonons", "program": "dft", "known_error": "In our tests it missed 15 measured gaps of compounds of Tl, Pb or Bi by 0.4 eV on average, mostly too low, and eight refractive indices were 4% too high."}, "notes": ["Each transition is smeared by 0.1 eV, which limits how well an onset is placed.", "The remaining notes are on the crystal's structure and ground state.", "Few compounds of Pa have been made, so a missing competing phase is likelier than usual.", "The ground state's two gaps alone don't show whether spin–orbit coupling has inverted the bands."], "caution": "The crystal's structure or ground state is in some doubt; see the notes after the results.", "structure": {"cell": {"a": 4.244, "c": 4.003}, "sites": [["Pa", "1a", 0, 0, 0], ["Pd", "1b", "1/3", "2/3", 0.4371], ["Ge", "1c", "2/3", "1/3", 0.5531], ["H", "1b", "1/3", "2/3", 0.9953]], "relaxed_in": "r²SCAN", "starting_structure": "a calculated one from the Alexandria database"}, "values": {"refractive_index_at_long_wavelengths": 6.5, "electronic_permittivity": 42.3, "refractive_index_at_589_nm": 3.78, "refractive_index_at_589_nm_by_polarisation": {"across c": 3.91, "along c": 3.52}, "birefringence_at_long_wavelengths": 1.233, "birefringence_at_589_nm": 0.389, "abbe_number": null, "onset_of_direct_absorption_at_1_per_μm_eV": 0.4, "onset_above_band_gap_eV": 0.14, "onset_of_direct_absorption_at_10_per_μm_eV": 0.56, "direct_absorption_at_589_nm_per_μm": 66, "efficiency_of_an_ideal_solar_cell_0.5_μm_thick_by_direct_absorption_percent": 3.4}, "ground_state": {"method": "r²SCAN", "program": "dft", "energy_above_hull_meV_per_atom": 0, "magnetic_order": "none"}, "notes_on_the_results": {"notes": ["Every transition is moved up by 0.19 eV, which without the coupling would make the least direct gap 0.58 eV, as in HSE06. The coupling narrows r²SCAN's least direct gap by 0.18 eV, to 0.21 eV, which the shift makes 0.40 eV. It narrows r²SCAN's band gap by 0.09 eV, and the same change turns the 0.35 eV in HSE06 into 0.26 eV.", "Up to 7 eV, the mean ε₂, smoothed by 0.1 eV, has peaks of 33 at 0.9 eV and 31 at 1.7 eV.", "Light of 589 nm lies above the direct gap, so the index there is the real part of a complex one, which we haven't tested and which can change fast with the wavelength. The mean index doesn't rise from 656 nm to 486, where it is 4.15 and 2.94, so it has no Abbe number.", "Sunlight (AM1.5G) offers 69.0 mA/cm² above the band gap of 0.26 eV, of which a film 500 nm thick on a mirror, with no reflection at its front, absorbs 66.9 by direct transitions. With only the radiative loss of a perfect absorber with that gap, a film's efficiency would be 3.4%.", "Without the coupling, by the same functional and shift, absorption would reach 1 per μm at 0.58 eV, which is 0.23 eV above its band gap of 0.35 eV; at 589 nm the absorption would be 74 per μm and the index 3.81; a film's efficiency would be 6.7%.", "The coupling could be strong enough here to have inverted the bands, which this crystal's symmetry wouldn't show. If it has, this isn't an ordinary insulator's spectrum. r²SCAN misplaces the f levels of Pa, so the transitions from or to them are unreliable.", "The remaining notes are on the crystal's structure and ground state.", "In r²SCAN, a gap as narrow as this crystal's is often half the real one, or less."]}, "run_times": {"this_property": ["r²SCAN single point (4 atoms, 162 k-points): 8 s on 4 vCPUs (Intel Xeon).", "HSE06 single point with band energies, 3 runs (4 atoms, 336 k-points): from 1.7 min (bands at 12 k-points) to 2.4 min (bands at 11 k-points) on 16 vCPUs (Intel Xeon), summing to 6.4 min.", "HSE06 single point (4 atoms, 336 k-points): 26 s on 16 vCPUs (Intel Xeon).", "r²SCAN+SOC single point with band energies (4 atoms, 336 k-points, with a search for the band edges over many further k-points): 18 s on 4 vCPUs (Intel Xeon).", "r²SCAN+SOC ground state and band symmetries (4 atoms, 6×6×6 k-mesh): 15 s on 16 vCPUs (Intel Xeon).", "r²SCAN+SOC single point with independent-particle optics (4 atoms, 486 k-points, 60,750-point k-mesh for the optics, 62 empty bands): 19 min on 32 vCPUs (Intel Xeon).", "r²SCAN single point with independent-particle optics (4 atoms, 486 k-points, 60,750-point k-mesh for the optics, 54 bands): 3.1 min on 16 vCPUs (Intel Xeon).", "r²SCAN single point with independent-particle optics (4 atoms, 675 k-points, 54 bands, k·p interpolation between the k-points): 38 s on 4 vCPUs (Intel Xeon).", "Together these used 13 vCPU-hours."]}}